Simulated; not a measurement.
{"formula": "Y3AgN", "space_group": "Imma", "property": "Bader charges", "method": {"name": "r²SCAN, with Bader's analysis of the density", "program": "our DFT code", "known_error": "In our tests on over 100 crystals, our DFT code's and VASP's mean charges of an element differed by 0.01 e in the median, and by about 0.3 e at most, in perchlorates, where our DFT code's match a calculation with all the electrons."}, "notes": ["A Bader charge is not an oxidation state: in a salt it's usually smaller, and in an alloy it also counts how the atoms share the space.", "Our own script averages the atoms' charges, and gives any maximum of the density on a bond between two like atoms of a non-metal or metalloid to those atoms.", "Electrons between the atoms, as in an electride, count as an atom's unless the density has a maximum there."], "structure": {"cell": {"a": 6.82, "b": 9.429, "c": 6.737}, "sites": [["Y", "4e", 0, 0.25, 0.0842], ["Y", "8g", 0.25, 0.5437, 0.25], ["Ag", "4e", 0, 0.25, 0.5108], ["N", "4a", 0, 0, 0]], "relaxed_in": "r²SCAN", "starting_structure": "a calculated one from the Alexandria database"}, "values": {"mean_charges_e": {"Y": 1.55, "Ag": -2.58, "N": -2.07}, "mean_basin_volumes_Å3": {"Y": 17.3, "Ag": 40.0, "N": 16.4}}, "ground_state": {"method": "r²SCAN", "program": "our DFT code", "energy_above_hull_meV_per_atom": 0, "magnetic_order": "none"}, "run_times": {"this_property": ["Our DFT code, r²SCAN single point with Bader charges (10 atoms, 432 k-points): 28 s on 4 vCPUs (AMD EPYC)."]}}